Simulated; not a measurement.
{"formula": "MgCd3Te4", "space_group": "P-43m", "property": "point defect", "of": {"defect": "F on Te's site"}, "method": {"name": "HSE06 supercell at one k-point, with the atoms held where r²SCAN+rVV10 left them after a search in PBEsol, and corrected for its size", "program": "VASP 6.6.1, with our DFT code for the band gap and the permittivities, and pydefect 0.10.1 for the correction", "known_error": "Twenty donors' levels were 0.13 eV from measured ones on average, but the eight deeper than 0.1 eV were 0.3 off and the worst 1.2."}, "notes": ["Charges from +1 to −3 were calculated, in a supercell of 48 atoms whose images lie 11.3 Å apart. There, at one mean-value k-point, away from Γ, VASP relaxed 19 defect structures with PBEsol, and then, with r²SCAN+rVV10, the best at each charge that the defect held. A relaxation stops, often at its first step in the second functional, once it is predicted to gain under 4 meV more in the first or 8 meV in the second, and that gain is counted. One that runs out of steps may have up to 50 meV left. The size correction (after Kumagai and Oba) uses a static permittivity of 9.5.", "Only the nearest neighbours are listed, so longer bonds may be left out.", "The remaining notes are on the crystal's structure and ground state.", "The gap in r²SCAN+rVV10 is typically 20 to 30% too narrow, by our tests.", "With spin–orbit coupling a gap in r²SCAN+rVV10 is usually too narrow, so it needn't be nearer the real one than the gap without."], "caution": "Some of these results are doubtful; see the notes after them.", "structure": {"cell": {"a": 6.496}, "sites": [["Mg", "1a", 0, 0, 0], ["Cd", "3c", 0, 0.5, 0.5], ["Te", "4e", 0.2472, 0.2472, 0.2472]], "relaxed_in": "r²SCAN+rVV10", "starting_structure": "an ordered model of a disordered alloy, made by putting other elements into a structure from the Materials Project or the Crystallography Open Database and relaxing it with the learned potential PET-OMat"}, "values": {"host_band_gap_eV": 2.0, "stable_charges": null, "transition_levels": [{"charges": "+1/-1", "above_valence_band_eV": null, "below_conduction_band_eV": null}]}, "ground_state": {"method": "r²SCAN+rVV10", "program": "our DFT code", "energy_above_hull_meV_per_atom": 2, "magnetic_order": "none"}, "repeats": [{"of": "the study of a defect in HSE06", "report": ["Where the record gives no value, any figure that this repeat has for it isn't a value either.", "Our DFT code repeated one HSE06 run for each charge that counts, on the structure that was picked from VASP's runs, with its own PAW files. Counting from the valence-band top, it has (+1/−1) unsettled at 1.57 eV (unsettled at 1.58 eV). VASP's values are in brackets. The gap, the step from the supercell's k-point to the true valence-band top and the permittivity weren't repeated. Our DFT code's orbitals weren't examined, so VASP's runs decide which states count.", "These further numbers aren't settled. By our DFT code's own states, at +1, 0 and −1, (+1/0) lies 0.04 eV inside the conduction band.", "The repeat doesn't remove any doubt that the notes give."], "run_times": {"this_calculation": ["Our DFT code, HSE06 single point, 4 runs (48 atoms, 1 k-point): from 84 s (charged cell) to 2.6 min (spin-polarised) on 16 vCPUs, summing to 7.0 min.", "pydefect, finite-size charge corrections, 2 runs: 3 s each on 4 vCPUs (AMD EPYC).", "Our DFT code, r²SCAN+rVV10 single point with band energies (8 atoms, 5×5×5 k-mesh, bands at 26 k-points): 10 s on 4 vCPUs (AMD EPYC).", "Together these used 1.9 vCPU-hours."]}}], "notes_on_the_results": {"notes": ["VASP then ran HSE06 on three of the defect's structures and on the perfect cell, with the atoms held. Those are the states that were stable in r²SCAN or might become so, and the hybrid hasn't tested any other charge. The valence-band top is the perfect cell's highest level, moved by r²SCAN's step from its k-point to the true top, and the gap of 2.0 eV is HSE06's by our DFT code. These values leave out spin–orbit coupling, which narrows the ground state's gap by 0.26 eV.", "As the Fermi level rises through the gap, the defect's charge seems to go from +1 to −1. (+1/−1) isn't settled: at a charge of 0, the search for a trapped electron found only one that has at most a quarter of its orbital on any one atom, and whose depth this method can't give. Whatever that state's energy, the charges +1 and −1 cross 1.58 eV above the valence-band top and 0.41 eV below the conduction-band bottom, so the donor level is at least that deep. The charge of −1 may not be stable at all, since the state at a charge of 0 may lie lower.", "Counting from the valence-band top, the study from r²SCAN+rVV10's energies, in the same gap, has (+1/−1) at 1.35 eV.", "At a charge of +1, it has 1 Mg at 1.85 Å and 1 Cd at 2.33 Å, where Te had 1 Mg at 2.78 Å and 3 Cd at 2.82 Å, and lies 1.0 Å off the site. At a charge of −1, it has 1 Mg at 1.85 Å and 1 Cd at 2.30 Å, where Te had 1 Mg at 2.78 Å and 3 Cd at 2.82 Å, and lies 1.4 Å off the site, and 2 Cd atoms have moved 0.9 Å towards the defect's site.", "These further numbers aren't settled. By HSE06's own states, at +1, 0 and −1, (+1/0) lies 0.05 eV inside the conduction band."]}, "run_times": {"this_property": ["Our DFT code, r²SCAN single point, 2 runs (8 atoms): 6 s (32 k-points) and 10 s (128 k-points) on 4 vCPUs (AMD EPYC).", "Our DFT code, r²SCAN single point with band energies, 3 runs (8 atoms): from 8 s (32 k-points, bands at 8 k-points) to 9 s (32 k-points, bands at 19 k-points) on 4 vCPUs (AMD EPYC), summing to 25 s.", "Our DFT code, HSE06 single point with band energies (8 atoms, 32 k-points, bands at 1 k-point): 18 s on 16 vCPUs (AMD EPYC).", "Our DFT code, r²SCAN DFPT Γ-point phonons, permittivity and Born charges with their ground state (8 atoms, 54 k-points, 54-point k-mesh for the density and further k-points of its own for the field's response): 40 s on 16 vCPUs (AMD EPYC).", "pydefect, finite-size charge corrections, 25 runs: 2 to 3 s each on 4 vCPUs, summing to 53 s.", "Its runs, timed or not, include those on the perfect crystal, and the semilocal search for the defect's structures."]}}